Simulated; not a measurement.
{"formula": "AuSn4", "space_group": "Ccce", "property": "shifts of the vibrations at Γ with pressure", "method": {"name": "harmonic modes at Γ, from force constants by perturbation theory in r²SCAN, in cells with 2% less and more volume, with the shape and atoms relaxed", "program": "The DFT code, with our own scripts for the modes and their slopes", "known_error": "In our only test on a metal, Sb, the slope was nearly twice the measured one, while in 14 insulators without moments, half of 62 measured slopes, all under 10 cm⁻¹ per GPa, were met within 0.4."}, "notes": ["A Grüneisen parameter is −d ln ν/d ln V, and a slope is that times the frequency over the bulk modulus, both at zero pressure and 0 K.", "Under 50 cm⁻¹ neither a Grüneisen parameter nor a slope counts as a value, since a small error in the forces can change them much.", "In our tests, two codes' Grüneisen parameters differed by up to 0.15 for lines above 170 cm⁻¹, and mostly by up to 0.4 for those from 90 to 150, and none under 90 was compared. For a line near 90 cm⁻¹ that pressure softens fast, they were −5.9 and −4.4.", "The k-points can move a metal's low modes far: in our tests a denser mesh raised one by half in one metal, and made a large imaginary one real in another.", "The values leave out spin–orbit coupling.", "The remaining notes are on the crystal's structure and ground state.", "r²SCAN puts grey tin, the reference for Sn, about 0.1 eV per atom too far below white tin, the metal (against the real difference in Mehl et al., arXiv:2010.07168). So a metal's formation energy can be about 0.1 eV too high for each Sn atom, as our fit to measured intermetallics also finds, with a wide scatter. That changes its energy above the hull only where elemental Sn is a competing phase."], "caution": "Some of these results are doubtful; see the notes after them.", "values": {"highest_mode_slope_cm-1_per_GPa": 5.8, "highest_mode_gruneisen_parameter": 2.6, "least_gruneisen_parameter_of_modes_from_50_cm-1": 1.6, "modes": [{"frequency_cm-1": 32, "symmetry": "B3g", "allowed_in": "Raman", "gruneisen_parameter": null, "slope_cm-1_per_GPa": null, "kinetic_energy_and_motion": "Sn 99%"}, {"frequency_cm-1": 39, "symmetry": "B2g", "allowed_in": "Raman", "gruneisen_parameter": null, "slope_cm-1_per_GPa": null, "kinetic_energy_and_motion": "Au 67%, Sn 33%"}, {"frequency_cm-1": 44, "symmetry": "B3u", "allowed_in": "infrared", "gruneisen_parameter": null, "slope_cm-1_per_GPa": null, "kinetic_energy_and_motion": "Sn 82%, Au 18%"}, {"frequency_cm-1": 46, "symmetry": "B1g", "allowed_in": "Raman", "gruneisen_parameter": null, "slope_cm-1_per_GPa": null, "kinetic_energy_and_motion": "Sn 79%, Au 21%"}, {"frequency_cm-1": 54, "symmetry": "B3g", "allowed_in": "Raman", "gruneisen_parameter": 1.6, "slope_cm-1_per_GPa": 1.4, "kinetic_energy_and_motion": "Au 61%, Sn 39%"}, {"frequency_cm-1": 59, "symmetry": "B2g", "allowed_in": "Raman", "gruneisen_parameter": 1.6, "slope_cm-1_per_GPa": 1.6, "kinetic_energy_and_motion": "Sn 97%"}, {"frequency_cm-1": 61, "symmetry": "B3u", "allowed_in": "infrared", "gruneisen_parameter": 2.5, "slope_cm-1_per_GPa": 2.5, "kinetic_energy_and_motion": "Sn 90%"}, {"frequency_cm-1": 62, "symmetry": "B1u", "allowed_in": "infrared", "gruneisen_parameter": 2.6, "slope_cm-1_per_GPa": 2.7, "kinetic_energy_and_motion": "Sn 80%, Au 20%"}, {"frequency_cm-1": 67, "symmetry": "B2u", "allowed_in": "infrared", "gruneisen_parameter": 2.6, "slope_cm-1_per_GPa": 2.9, "kinetic_energy_and_motion": "Sn 88%"}, {"frequency_cm-1": 69, "symmetry": "Ag", "allowed_in": "Raman", "gruneisen_parameter": 2.1, "slope_cm-1_per_GPa": 2.4, "kinetic_energy_and_motion": "Sn 100%"}, {"frequency_cm-1": 70, "symmetry": "B1g", "allowed_in": "Raman", "gruneisen_parameter": 2.2, "slope_cm-1_per_GPa": 2.5, "kinetic_energy_and_motion": "Sn 58%, Au 42%"}, {"frequency_cm-1": 72, "symmetry": "B2u", "allowed_in": "infrared", "gruneisen_parameter": 1.9, "slope_cm-1_per_GPa": 2.3, "kinetic_energy_and_motion": "Sn 64%, Au 36%"}, {"frequency_cm-1": 78, "symmetry": "B3g", "allowed_in": "Raman", "gruneisen_parameter": 2.7, "slope_cm-1_per_GPa": 3.5, "kinetic_energy_and_motion": "Sn 98%"}, {"frequency_cm-1": 90, "symmetry": "B1g", "allowed_in": "Raman", "gruneisen_parameter": 2.8, "slope_cm-1_per_GPa": 4.1, "kinetic_energy_and_motion": "Sn 81%, Au 19%"}, {"frequency_cm-1": 95, "symmetry": "Au", "allowed_in": "neither Raman nor infrared", "gruneisen_parameter": 2.8, "slope_cm-1_per_GPa": 4.3, "kinetic_energy_and_motion": "Sn 100%"}, {"frequency_cm-1": 100, "symmetry": "B1u", "allowed_in": "infrared", "gruneisen_parameter": 2.0, "slope_cm-1_per_GPa": 3.3, "kinetic_energy_and_motion": "Sn 66%, Au 34%"}, {"frequency_cm-1": 109, "symmetry": "Ag", "allowed_in": "Raman", "gruneisen_parameter": 2.6, "slope_cm-1_per_GPa": 4.6, "kinetic_energy_and_motion": "Sn 100%"}, {"frequency_cm-1": 111, "symmetry": "B3g", "allowed_in": "Raman", "gruneisen_parameter": 1.9, "slope_cm-1_per_GPa": 3.5, "kinetic_energy_and_motion": "Sn 65%, Au 35%"}, {"frequency_cm-1": 114, "symmetry": "B3u", "allowed_in": "infrared", "gruneisen_parameter": 2.0, "slope_cm-1_per_GPa": 3.7, "kinetic_energy_and_motion": "Sn 58%, Au 42%"}, {"frequency_cm-1": 116, "symmetry": "B2g", "allowed_in": "Raman", "gruneisen_parameter": 2.4, "slope_cm-1_per_GPa": 4.6, "kinetic_energy_and_motion": "Sn 77%, Au 23%"}, {"frequency_cm-1": 117, "symmetry": "B2u", "allowed_in": "infrared", "gruneisen_parameter": 2.2, "slope_cm-1_per_GPa": 4.3, "kinetic_energy_and_motion": "Sn 78%, Au 22%"}, {"frequency_cm-1": 120, "symmetry": "Au", "allowed_in": "neither Raman nor infrared", "gruneisen_parameter": 2.3, "slope_cm-1_per_GPa": 4.5, "kinetic_energy_and_motion": "Sn 100%"}, {"frequency_cm-1": 124, "symmetry": "Ag", "allowed_in": "Raman", "gruneisen_parameter": 2.9, "slope_cm-1_per_GPa": 5.8, "kinetic_energy_and_motion": "Sn 100%"}, {"frequency_cm-1": 125, "symmetry": "B2g", "allowed_in": "Raman", "gruneisen_parameter": 2.4, "slope_cm-1_per_GPa": 5.0, "kinetic_energy_and_motion": "Sn 93%"}, {"frequency_cm-1": 129, "symmetry": "B1u", "allowed_in": "infrared", "gruneisen_parameter": 2.8, "slope_cm-1_per_GPa": 5.9, "kinetic_energy_and_motion": "Sn 84%, Au 16%"}, {"frequency_cm-1": 130, "symmetry": "B1g", "allowed_in": "Raman", "gruneisen_parameter": 2.6, "slope_cm-1_per_GPa": 5.6, "kinetic_energy_and_motion": "Sn 83%, Au 17%"}, {"frequency_cm-1": 137, "symmetry": "Au", "allowed_in": "neither Raman nor infrared", "gruneisen_parameter": 2.6, "slope_cm-1_per_GPa": 5.8, "kinetic_energy_and_motion": "Sn 100%"}], "bulk_modulus_GPa": 61, "percent_change_of_axes_for_1_percent_of_volume": {"a": 0.32, "b": 0.34, "c": 0.34}}, "structure": {"origin_choice": 2, "cell": {"a": 6.577, "b": 11.854, "c": 6.538}, "sites": [["Au", "4a", 0, 0.25, 0.25], ["Sn", "16i", 0.1647, 0.1194, 0.5852]], "relaxed_in": "r²SCAN", "starting_structure": "a calculated one from the Materials Project"}, "ground_state": {"method": "r²SCAN", "program": "dft", "energy_above_hull_meV_per_atom": 85, "magnetic_order": "none"}, "notes_on_the_results": {"notes": ["If it's really a metal, free electrons largely hide the infrared lines.", "A separate calculation of its harmonic spectrum, by frozen waves, found no imaginary mode at its own wavevectors."]}, "run_times": {"this_property": ["r²SCAN relaxation in a fixed cell, 8 runs (10 atoms, 360 k-points): from 14 s (2 steps) to 91 s (4 steps) on 16 vCPUs (AMD EPYC), summing to 3.6 min.", "r²SCAN DFPT Γ-point phonons with their ground state, 3 runs (10 atoms, 360 k-points): 7.5 to 13 min each on 16 vCPUs (AMD EPYC), summing to 32 min.", "Together these used 9.6 vCPU-hours."]}}